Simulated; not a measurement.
{"material": "amorphous Hf₉₅Al₅ oxynitride with 14% N", "nominal_atomic_percent": {"Al": 1.76, "Hf": 33.38, "N": 9.08, "O": 55.78}, "how_its_cells_were_made": "The learned potential PET-MAD-S 1.6 cooled 6 melts of about 100 atoms (starting temperature 4300 to 4500 K) at 95 to 98 K/ps, with its pressure corrected to DFT's, to 45% of their starting temperature, and then to 300 K in a few ps. VASP, in r²SCAN+rVV10 without spin, then relaxed each glass's atoms and volume at 0 K. Springs kept the hot anions from pairing. So fast a quench leaves more disorder than a real glass has, and the composition may really crystallise or unmix.", "cell": "Number 5 of 6. One cell's values scatter about the glass's.", "atoms_in_the_cell": {"Al": 2, "Hf": 32, "N": 8, "O": 55}, "structure": {"method": "A learned potential's quench, last relaxed in r²SCAN+rVV10 by our DFT code.", "cubic_cell_side_angstrom": 10.635, "positions_angstrom": {"Al": [[1.66, 4.32, 9.15], [0.55, 6.66, 8.88]], "Hf": [[3.58, 4.73, 3.95], [9.23, 2.68, 8.25], [6.99, 9.79, 2.85], [5.26, 0.9, 10.34], [1.29, 1.25, 10.63], [9.0, 4.46, 3.44], [4.43, 6.17, 10.03], [9.47, 4.47, 10.63], [3.27, 1.44, 7.87], [6.57, 5.96, 2.1], [9.43, 1.56, 5.02], [3.15, 9.1, 2.07], [10.52, 9.61, 8.37], [8.15, 7.96, 0.2], [6.44, 2.38, 2.54], [2.94, 9.19, 9.73], [1.14, 2.96, 2.95], [5.64, 8.45, 7.92], [1.26, 6.33, 1.54], [8.57, 0.61, 10.62], [0.41, 7.06, 4.65], [3.62, 3.4, 1.07], [6.46, 1.07, 7.34], [3.92, 1.51, 4.43], [10.58, 9.54, 1.95], [2.98, 6.71, 6.65], [8.81, 6.1, 7.06], [5.66, 4.01, 7.19], [1.42, 10.09, 5.1], [6.17, 6.66, 5.2], [1.12, 3.98, 6.12], [8.16, 9.29, 5.77]], "N": [[1.73, 9.83, 0.86], [0.62, 5.59, 10.36], [4.7, 3.15, 3.21], [2.26, 1.97, 1.65], [9.3, 4.69, 8.5], [1.62, 5.6, 7.76], [2.43, 3.07, 4.69], [2.34, 4.67, 2.29]], "O": [[8.55, 9.61, 1.48], [10.25, 0.82, 1.16], [3.79, 7.62, 8.56], [5.11, 2.27, 8.51], [10.44, 2.44, 6.67], [10.37, 3.38, 4.45], [4.48, 10.22, 8.59], [6.34, 7.74, 9.7], [2.75, 0.58, 6.1], [3.19, 4.54, 10.04], [10.18, 5.4, 5.75], [4.43, 5.14, 5.94], [9.34, 7.68, 5.56], [6.87, 0.71, 1.27], [10.46, 6.01, 3.04], [6.8, 8.5, 4.41], [8.85, 9.41, 9.59], [10.13, 3.75, 1.86], [4.96, 2.01, 6.13], [8.2, 5.99, 0.57], [2.27, 3.12, 7.71], [5.68, 0.61, 3.55], [7.46, 4.1, 2.06], [0.45, 0.95, 4.03], [4.45, 9.87, 0.64], [3.01, 10.32, 3.68], [2.08, 7.63, 2.92], [4.74, 7.71, 6.23], [7.67, 5.97, 3.83], [8.31, 0.7, 6.55], [5.07, 5.29, 1.01], [6.32, 9.87, 6.64], [3.12, 7.47, 0.48], [5.42, 5.32, 8.55], [3.29, 1.62, 10.02], [1.78, 0.07, 8.77], [6.71, 7.98, 1.73], [5.06, 6.24, 3.55], [7.4, 2.88, 7.39], [5.43, 2.6, 0.72], [8.46, 10.46, 4.08], [9.75, 7.48, 8.25], [7.27, 7.6, 6.95], [0.18, 8.97, 3.83], [7.09, 5.15, 6.26], [0.59, 3.02, 9.79], [1.29, 8.27, 9.04], [1.81, 8.18, 5.89], [6.94, 0.54, 9.24], [10.42, 10.02, 6.43], [10.01, 0.84, 9.09], [8.0, 2.6, 4.02], [10.26, 7.84, 1.02], [2.04, 5.73, 5.07], [8.54, 2.64, 10.25]]}}, "density": {"method": "The volume that VASP's r²SCAN+rVV10 gave after the learned potential's quench.", "known_error": "It was 4% from the measured density (root mean square) in 45 oxide glasses and dense films.", "g_per_cm3": 9.33}, "thermal_conductivity": {"method": "Calculated by the harmonic theory of Allen and Feldman, in r²SCAN+rVV10 without spin, by our plane-wave PAW DFT code. That relaxed the cell's atoms again at its volume, to 0.003 eV/Å, and found its force constants by perturbation theory, at 500 eV and Γ. They were interpolated to 4×4×4 wavevectors, with the long-ranged forces of the Born charges. A mode's diffusivity sums its couplings to the others by the heat flux, and we gave that sum's delta function a Gaussian's standard deviation of 1.2 meV, which is four spacings of the lower half of the modes. The modes have Bose–Einstein statistics, and the structure is frozen at every temperature. Anharmonicity, the long free paths of sound waves, any electrons' heat and a film's interfaces are left out.", "known_error": "It usually reads low, and it failed its check on films. For about 55 bulk oxide glasses at room temperature, it gave a median 0.8 of the measured value, and 0.65 to 1.1 for eight in ten. About a quarter of those were measured as diffusivities, which we multiplied by our own heat capacities. For 19 oxide and nitride films the median was 0.8 too, but that range was 0.5 to 1.6, and it predicted the changes between one laboratory's films no better than assuming none. In–Zn and In–Ga–Zn oxides read 0.45 to 0.75, and no oxide of Hf or Zr could be checked. Other temperatures are nearly unchecked, and the cold values can be much lower still, as Si₃N₄'s was at 100 K.", "at_300_k_w_per_m_k": 0.82, "along_x_y_and_z_at_300_k_w_per_m_k": [0.797, 0.883, 0.781], "by_temperature_w_per_m_k": {"100 K": 0.406, "150 K": 0.555, "200 K": 0.671, "250 K": 0.757, "300 K": 0.82, "400 K": 0.9, "500 K": 0.945, "600 K": 0.972}}, "dielectric_response": {"method": "Perturbation theory in r²SCAN+rVV10 by our DFT code, on a shifted 2×2×2 mesh, with the ions' part from the harmonic modes at Γ. One soft mode can dominate that part in a cell.", "known_error": "These weren't themselves checked against measurements. In 356 oxide cells both constants were a median 2% above those of a method in VASP, whose static constant erred by about 25% against measured oxides. That one was 1.6 to 1.8 times too high for five of nine films with much La or Zr, and only 0.4 to 0.6 of the four highest measured constants, those of Nb₂O₅, SrTa₂O₆, LaLuO₃ and a bismuth borate.", "electronic_dielectric_constant": 4.66, "static_dielectric_constant": 23.8, "mean_born_charges_e": {"Al": 2.93, "Hf": 4.95, "N": -3.02, "O": -2.55}}, "run_times": ["r²SCAN+rVV10 relaxation, perturbation theory with a field and Allen–Feldman sums in our DFT code (97 atoms): 764 s on 16 vCPUs (AMD EPYC)."]}